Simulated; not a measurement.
{"formula": "Bi12NiO20", "space_group": "I23", "property": "surface energy and work function", "of": {"face": "(1 1 0)", "termination": "half a plane of Bi, with 3 O at 0.87 Å beneath it as cut"}, "method": {"name": "r²SCAN on a slab", "program": "dft", "known_error": "In our r²SCAN tests on four faces of Fe and Ni, work functions were 0.25 to 1.0 eV too low, and Fe's mean surface energy matched measurement; other magnets' are untested."}, "notes": ["The slab was started in the crystal's magnetic order, and no other was tried at the face.", "The surface stress is rough: in our test on one face of a metal, it went from 0.8 to 1.9 N/m with the mesh and the thickness.", "The moments are sizes, for each element's outermost atoms, however deep those lie. Each is within a sphere whose radius is about 0.4 of its atom's shortest bond, so a change in that bond at the face changes the value by that alone.", "The cut leaves half of one plane on each side, and a face that ends in a whole plane can have very different values.", "The cut breaks 10.9 Bi–O (2.23 to 2.65 Å) bonds per nm², for the two new faces together.", "The slab's atoms weren't shaken in DFT, so any distortion that orders the orbitals at the face may have been missed. In our tests with a U on six faces whose ions have a choice of orbitals, shaking lowered two surface energies, by 12 and 23%.", "The slab is bare and stoichiometric. A learned potential (PET-OMat) chose its cut and starting positions, from which r²SCAN relaxed it. A reconstruction may have been missed, and no other thickness was tried.", "The values leave out spin–orbit coupling.", "The remaining notes are on the crystal's structure and ground state.", "Without a U, r²SCAN can turn an insulating oxide or halide with moments into a metal.", "r²SCAN can give a metal moments that are too large, or that the real one lacks, and can choose the wrong order."], "caution": "Some of these results are doubtful; see the notes after them.", "values": {"surface_energy_J_per_m2": 0.51, "work_function_eV": null, "tensile_surface_stress_averaged_over_directions_N_per_m": -0.2, "outer_atoms_move_out_from_slab_middle_A": {"Bi": -0.28}, "moment_within_spheres_of_topmost_atoms_μB": {"O": 0.02, "Ni": 1.92}, "their_moment_within_spheres_in_the_crystal_μB": {"O": 0.01, "Ni": 1.96}}, "structure": {"cell": {"a": 10.177}, "sites": [["Bi", "24f", 0.0159, 0.1763, 0.3179], ["Ni", "2a", 0, 0, 0], ["O", "8c", 0.1957, 0.1957, 0.1957], ["O", "8c", 0.3971, 0.3971, 0.3971], ["O", "24f", 0.0122, 0.3672, 0.7485]], "relaxed_in": "r²SCAN", "starting_structure": "a calculated one from the Alexandria database", "slab": {"atoms": 66, "thickness_A": 14.4, "surface_cell": {"a": 8.81, "b": 8.81, "gamma": 109.6}}}, "ground_state": {"method": "r²SCAN", "program": "dft", "energy_above_hull_meV_per_atom": 27, "magnetic_order": "ferromagnetic", "kind_of_order_is_decided_in_this_method": false}, "notes_on_the_results": {"notes": ["The crystal has next to no gap, but the slab has one of 0.30 eV, and its Fermi level is taken at the middle of that. So its levels are unreliable, and aren't given as values.", "Relaxing forms new Bi–O bonds of 2.30 Å in place of severed ones.", "In r²SCAN+U (U = 2.4 eV on Ni) the crystal has a gap of 0.07 eV. Here it's relaxed and cut without the U, which our slabs keep only for closed shells, or for magnets with a clear gap. The slab's d or f electrons may still have settled in other orbitals than the crystal's, which isn't checked directly.", "Another cut of this face, which the learned potential puts about as low or lower, wasn't calculated to the end or failed a check.", "The remaining notes are on the crystal's structure and ground state.", "The magnetic order is undecided, since the lowest states are too close to rank with confidence.", "A distortion to a lower symmetry strains the crystal by up to 0.2% and shifts atoms by up to 0.04 Å, which is averaged out in the structure that is given.", "The ground state's Fermi level lies about 0.2 eV below a gap of about 1.1 eV, with 1 hole between them for every 33 atoms."]}, "run_times": {"this_property": ["The learned potential PET-OMat, first guess at the structure, which DFT may not use (33 atoms): 16 s on 4 vCPUs (AMD EPYC).", "The learned potential PET-OMat, screening and relaxations of candidate slabs, 7 runs: from 10 s (at most 96 atoms) to 4.3 min (at most 145 atoms, 6 faces) on 16 vCPUs, summing to 13 min.", "r²SCAN relaxation in a fixed cell (132 atoms, 16 k-points, spin-polarised, cell with vacuum, 10 steps): 13 min on 32 vCPUs (Intel Xeon).", "r²SCAN relaxation in a fixed cell, 4 runs (spin-polarised, cell with vacuum): from 7.5 min (66 atoms, 25 k-points, 7 steps) to 52 min (99 atoms, 16 k-points, 25 steps) on 16 vCPUs (Intel Xeon), summing to 87 min.", "r²SCAN single point, 2 runs (spin-polarised): 15 min (33 atoms, 756 k-points) and 16 min (132 atoms, 36 k-points, cell with vacuum) on 32 vCPUs (Intel Xeon).", "r²SCAN single point, 6 runs (spin-polarised): from 5.9 min (33 atoms, 441 k-points) to 19 min (99 atoms, 36 k-points, cell with vacuum) on 16 vCPUs (Intel Xeon), summing to 70 min.", "r²SCAN single point with band energies (132 atoms, 36 k-points, bands at 10 k-points, spin-polarised, cell with vacuum): 15 min on 32 vCPUs (Intel Xeon).", "r²SCAN single point with band energies (66 atoms, 49 k-points, bands at 13 k-points, spin-polarised, cell with vacuum): 9.6 min on 16 vCPUs (Intel Xeon).", "Together these used 80 vCPU-hours.", "These runs were for 5 cuts of its faces together."]}}